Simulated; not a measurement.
{"formula": "Zr3Al4C6", "space_group": "R-3m", "property": "vacancy", "of": {"defect": "Zr vacancy", "site": ["Zr", "6c", 0, 0, 0.3885], "charge": 0}, "method": {"name": "r²SCAN supercell, relaxed in a fixed cell", "program": "dft", "known_error": "In 25 pure metals the vacancy's energy was 0.3 eV from the measured one on average and up to 1.1 eV off; no alloy or metallic compound was checked, and of magnetic compounds only two oxides, whose O vacancies were 0.3 and 0.9 eV too high."}, "notes": ["It is in a supercell of 91 atoms that repeats every 8.8 Å.", "In the compound the chemical potential of Zr is at most its element's, and wherever it is lower, the vacancy costs less by as much.", "An element's sites are numbered in the order in which the structure lists them.", "The remaining notes are on the crystal's structure and ground state.", "A measured crystal that otherwise matches it is reported with a distortion to a lower symmetry, which the calculated one lacks."], "caution": "Some of these results are doubtful; see the notes after them.", "structure": {"cell": {"a": 3.34, "c": 49.188}, "sites": [["Zr", "3a", 0, 0, 0], ["Zr", "6c", 0, 0, 0.3885], ["Al", "6c", 0, 0, 0.148], ["Al", "6c", 0, 0, 0.2314], ["C", "6c", 0, 0, 0.0837], ["C", "6c", 0, 0, 0.192], ["C", "6c", 0, 0, 0.3055]], "relaxed_in": "r²SCAN", "starting_structure": "a measured one from the Crystallography Open Database"}, "values": {"formation_energy_with_its_atom_put_in_its_element_eV": 7.77, "the_same_with_no_atom_moved_eV": 9.87, "may_be_far_lower_in_a_larger_supercell": true, "element_as": "ω-Zr (space group P6/mmm, lower in r²SCAN than its usual form)", "change_of_net_moment_muB": 0.0}, "ground_state": {"method": "r²SCAN", "program": "dft", "energy_above_hull_meV_per_atom": 33, "magnetic_order": "none"}, "notes_on_the_results": {"notes": ["Of the sites that DFT relaxed, the cheapest is Zr2.", "Relaxing moves the nearest atoms: 6 C by between 1.12 Å inwards and 0.14 Å outwards. That counts only the distance from the site, and the whole move is up to 2.59 Å. The distances that shorten by 0.4 Å or more, to under 3.6 Å, are 2 C–C from 3.34 to 1.35 Å, 1 C–Zr from 4.09 to 2.30 Å, 2 C–Zr from 5.28 to 3.00 Å, 1 C–Zr from 4.09 to 3.51 Å, 1 C–C from 3.34 to 2.66 Å, 1 C–C from 4.74 to 2.89 Å and 1 more, which may include new bonds.", "The defect shifts the Fermi level of so small a cell, so the energy can lie 0.5 eV above a lone defect's.", "A learned potential (PET-OMat) gave DFT its first guesses. It also pushed the atoms around this vacancy to look for other minima, and the lowest that it reached in that way led DFT to the form that counts. Such a search can miss a still lower one. Four further starting structures for DFT had two opposite C inside the vacancy as a dimer, which published calculations find lowest in rock-salt carbides of Ti, Zr, Hf and V, though not of Nb or Ta (Smirnova et al., arXiv:2310.04841). Those gave no lower form. In our tests on two such carbides, the dimer fell by 1.6 and 1.9 eV against the symmetric vacancy between supercells of 64 and 216 atoms. So a lone vacancy may cost less than it does here, and dimers in unlike supercells can't be compared closely. Also relaxed: Zr2 from its first guess, 0.84 eV higher (its largest move is C's 0.14 Å); Zr2 from a starting structure with a dimer, 1.15 eV higher (its largest move is C's 2.68 Å and its shortest new contact is C–C at 1.51 Å); Zr2 from a starting structure with a dimer, 1.39 eV higher (its largest move is C's 2.62 Å and its shortest new contact is C–C at 1.49 Å); Zr1 from its first guess, 1.57 eV higher; Zr1 from a starting structure with a dimer, 1.67 eV higher; Zr1 from a starting structure with a dimer, 1.70 eV higher. That comparison is only on the relaxation's coarser k-points.", "The remaining notes are on the crystal's structure and ground state.", "The crystal's relaxation began in space group R3m with 13 atoms in the primitive cell, and ended within 0.03 Å of the higher symmetry of space group R-3m."]}, "run_times": {"this_property": ["The learned potential PET-OMat, relaxations of a supercell with a vacancy (90 atoms, 2 defect positions): 56 s on 16 vCPUs (AMD EPYC).", "r²SCAN relaxation in a fixed cell, 8 runs (18 k-points): from 35 s (90 atoms, 4 steps) to 86 s (90 atoms, 8 steps) on 16 vCPUs (AMD EPYC), summing to 8.0 min.", "r²SCAN single point, 18 runs: from 29 s (90 atoms, 18 k-points) to 5.5 min (90 atoms, 168 k-points) on 16 vCPUs (AMD EPYC), summing to 28 min.", "r²SCAN single point (13 atoms, 126 k-points): 9 s on 4 vCPUs (AMD EPYC).", "Together these used 9.7 vCPU-hours.", "Its runs, timed or not, include those on the perfect crystal, but not any shared ones behind its element's energy."]}}